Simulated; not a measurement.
{"material": "amorphous In₀.₇Er₀.₃O₁.₅ on GaN", "family": "amorphous insulators on GaN and silicon carbide", "design": {"channel": "GaN", "host": "In", "guest": "Er", "share": 0.3, "nitrogen": 0}, "what": "one cell of amorphous In₀.₇Er₀.₃O₁.₅", "formula": "Er13In31O66", "method": "Quenched from the melt with the learned potential PET-MAD, which also gave the vibrations, and relaxed with its cell in r²SCAN (our DFT code). The gap with vibrations is from one snapshot, so its difference from the gap at rest is noisy. A gap is at Γ. It passes over one filled level for every 20 anions, and up to as many empty ones that are spread over fewer than ten atoms. The optical permittivity is from r²SCAN in VASP.", "check_against_measurements": {"summary": "Barriers for holes were compared with 18 photoemission values from three groups, mostly of simple oxides on GaN. A change of insulator within one group's values was 0.63 eV off, against 1.03 eV for predicting no change, but among the metal oxides alone it was hardly better than predicting no change. Barriers for electrons failed the same check (1.6 eV off, no better than no change), and oxynitrides, the interface's own dipole and the other properties are unchecked.", "properties": {"barrier for holes": {"bar": "missed, with an error in a change of 0.63 eV, where 0.5 was allowed and predicting no change gives 1.03", "least_change_taken_as_resolved": "0.65 eV"}}, "failed": {"barrier for electrons": "an error in a change of 1.63 eV, against a bar of 0.50 and 1.60 for predicting no change"}}, "known_limit": "Against 12 measured cases on GaN and SiC, ten of this method's conduction edges were within about 0.8 eV, as often high as low. MgO's was about 3 eV too low, and that of an oxide of Al and Ti 1.5 eV too high. So a change in the barrier for electrons between insulators was no better than predicting none. Where our DFT code holds a lanthanide's 4f shell in the core, it uses pslibrary's PAW files with an added f projector. That projector was set by agreement with VASP, so a repeat in VASP isn't wholly independent.", "caveats": ["The learned potential treated Er as Y. DFT has Er with its 4f shell in the core, so the edges leave out any 4f levels.", "By our own rule, a cell is partly crystallised if its cations' strongest Bragg peak is over half a perfect crystal's. Glassy ones have 0.15 to 0.4 of it, and some lie between.", "The hybrid's gaps of these glasses can miss those of real films by about 2 eV either way. Silica's is 9.9 eV against a measured 8.9 (Afanas'ev and Stesmans, 2000), and MgO's barriers on GaN are 2.3 eV for holes and 0.1 for electrons, against a measured 1.2 and 2.8 (Supardan and colleagues, 2019)."], "quench_ps": 14.7, "partly_crystallised": false, "density_g_cm3": 7.5, "optical_permittivity_zz": 4.274, "gap_ev": {"r2scan": 1.768, "hse06": 2.679, "dielectric_dependent_pbe0": 3.263, "dielectric_dependent_pbe0_with_vibrations": 3.134}, "cations": {"Er": {"anions_around": 6.769, "median_bond_angstrom": 2.306}, "In": {"anions_around": 5.419, "median_bond_angstrom": 2.155}}, "largest_force_left_ev_angstrom": 0.045, "structure_from_learned_potential": {"lattice_angstrom": [[11.497, 0.0, 0.0], [0.0, 11.497, 0.0], [0.0, 0.0, 11.497]], "sites_fractional": [["In", 0.8781, 0.6645, 0.9351], ["O", 0.8986, 0.4979, 0.5013], ["O", 0.1934, 0.368, 0.8969], ["In", 0.5821, 0.8677, 0.263], ["Er", 0.2514, 0.02, 0.7516], ["In", 0.3401, 0.4965, 0.9572], ["O", 0.9186, 0.7057, 0.6713], ["In", 0.0469, 0.8275, 0.6216], ["In", 0.1531, 0.6374, 0.3848], ["O", 0.5826, 0.1018, 0.925], ["Er", 0.8442, 0.7218, 0.3751], ["O", 0.4151, 0.1472, 0.1058], ["In", 0.9773, 0.3484, 0.4433], ["Er", 0.0021, 0.4071, 0.9157], ["In", 0.7235, 0.193, 0.3297], ["Er", 0.1804, 0.1565, 0.449], ["O", 0.3981, 0.7268, 0.5738], ["In", 0.2755, 0.4047, 0.2778], ["In", 0.5821, 0.0241, 0.5627], ["O", 0.3463, 0.19, 0.811], ["O", 0.1761, 0.8341, 0.1408], ["O", 0.5666, 0.1982, 0.6275], ["O", 0.3102, 0.5869, 0.7803], ["In", 0.2363, 0.3137, 0.7254], ["O", 0.3404, 0.2516, 0.3829], ["O", 0.3771, 0.3866, 0.6322], ["Er", 0.9886, 0.1545, 0.7276], ["O", 0.9015, 0.2949, 0.0425], ["O", 0.2344, 0.6396, 0.0079], ["O", 0.1766, 0.9447, 0.5601], ["O", 0.9744, 0.9652, 0.1654], ["O", 0.4765, 0.4406, 0.2766], ["O", 0.9334, 0.9714, 0.6663], ["In", 0.4636, 0.9884, 0.0039], ["In", 0.6638, 0.467, 0.9177], ["In", 0.5951, 0.7383, 0.9589], ["O", 0.1691, 0.1689, 0.6388], ["O", 0.3297, 0.3665, 0.0972], ["O", 0.7064, 0.6104, 0.0346], ["O", 0.9155, 0.212, 0.5473], ["In", 0.52, 0.2253, 0.8057], ["O", 0.6542, 0.3827, 0.0929], ["O", 0.8686, 0.3081, 0.2952], ["O", 0.9355, 0.3388, 0.7538], ["In", 0.8328, 0.4295, 0.1605], ["In", 0.7896, 0.948, 0.7882], ["O", 0.6842, 0.3059, 0.8413], ["O", 0.462, 0.8404, 0.8922], ["In", 0.7079, 0.5002, 0.4641], ["O", 0.1238, 0.6616, 0.563], ["Er", 0.2544, 0.1957, 0.9926], ["O", 0.7274, 0.06, 0.4541], ["O", 0.1464, 0.856, 0.786], ["Er", 0.7603, 0.173, 0.9634], ["O", 0.1327, 0.1248, 0.11], ["O", 0.2884, 0.7615, 0.3561], ["In", 0.2597, 0.546, 0.6117], ["O", 0.1241, 0.4197, 0.6148], ["O", 0.2585, 0.0128, 0.3533], ["O", 0.0171, 0.7051, 0.287], ["O", 0.6317, 0.882, 0.0756], ["O", 0.0448, 0.5734, 0.8323], ["O", 0.5137, 0.6985, 0.2737], ["Er", 0.9758, 0.166, 0.1932], ["O", 0.4681, 0.6159, 0.0496], ["O", 0.8612, 0.0036, 0.9533], ["O", 0.6869, 0.4741, 0.6554], ["O", 0.6527, 0.8888, 0.6691], ["O", 0.7496, 0.5465, 0.2813], ["In", 0.5906, 0.5578, 0.1799], ["In", 0.4987, 0.302, 0.1531], ["In", 0.4056, 0.0767, 0.2765], ["In", 0.1739, 0.6963, 0.8506], ["O", 0.7092, 0.6799, 0.4978], ["O", 0.523, 0.504, 0.5027], ["Er", 0.7373, 0.6725, 0.6873], ["In", 0.332, 0.8882, 0.4861], ["O", 0.4149, 0.9671, 0.6421], ["Er", 0.0936, 0.9075, 0.3011], ["O", 0.7742, 0.1172, 0.1659], ["Er", 0.3372, 0.7374, 0.1568], ["O", 0.7582, 0.8509, 0.2753], ["O", 0.9596, 0.8583, 0.4498], ["O", 0.8127, 0.5343, 0.8347], ["Er", 0.755, 0.2899, 0.6567], ["In", 0.0807, 0.6625, 0.1182], ["O", 0.4872, 0.4184, 0.8677], ["In", 0.8976, 0.026, 0.4915], ["O", 0.6797, 0.3207, 0.4603], ["O", 0.2873, 0.0017, 0.9487], ["In", 0.434, 0.6344, 0.4193], ["O", 0.7549, 0.7832, 0.86], ["O", 0.5465, 0.1972, 0.3008], ["O", 0.1063, 0.1107, 0.865], ["O", 0.5643, 0.6523, 0.7783], ["In", 0.4897, 0.3236, 0.4601], ["O", 0.7951, 0.1295, 0.7661], ["O", 0.2883, 0.52, 0.4328], ["O", 0.9525, 0.5349, 0.0688], ["In", 0.9839, 0.5315, 0.6645], ["In", 0.8031, 0.9373, 0.1166], ["Er", 0.0931, 0.957, 0.0011], ["O", 0.0099, 0.7698, 0.9859], ["O", 0.0206, 0.0848, 0.3677], ["O", 0.2092, 0.5699, 0.2222], ["In", 0.4842, 0.8103, 0.716], ["O", 0.4967, 0.9564, 0.4072], ["O", 0.1165, 0.3139, 0.3352], ["O", 0.4266, 0.9151, 0.1748], ["In", 0.5053, 0.5008, 0.6958]]}, "structure_after_r2scan": {"lattice_angstrom": [[11.578, -0.254, 0.03], [-0.254, 11.439, -0.074], [0.03, -0.074, 11.357]], "sites_fractional": [["In", 0.8821, 0.6689, 0.929], ["O", 0.8977, 0.4848, 0.5128], ["O", 0.1938, 0.3674, 0.8977], ["In", 0.5835, 0.8754, 0.2619], ["Er", 0.246, 0.023, 0.7473], ["In", 0.3409, 0.4995, 0.9581], ["O", 0.9223, 0.7054, 0.6879], ["In", 0.0432, 0.8283, 0.6219], ["In", 0.152, 0.6348, 0.3829], ["O", 0.5817, 0.1053, 0.9316], ["Er", 0.8423, 0.7252, 0.3655], ["O", 0.4052, 0.1477, 0.1023], ["In", 0.9848, 0.3434, 0.4516], ["Er", 0.0099, 0.4075, 0.9222], ["In", 0.7229, 0.1918, 0.3291], ["Er", 0.1811, 0.1517, 0.4466], ["O", 0.3919, 0.7216, 0.5741], ["In", 0.2718, 0.4013, 0.2743], ["In", 0.5802, 0.0267, 0.5653], ["O", 0.3442, 0.1924, 0.8067], ["O", 0.1788, 0.8365, 0.1435], ["O", 0.572, 0.198, 0.6338], ["O", 0.3122, 0.5865, 0.7815], ["In", 0.2352, 0.3146, 0.7226], ["O", 0.3402, 0.2467, 0.3789], ["O", 0.3727, 0.3901, 0.6246], ["Er", 0.9865, 0.1562, 0.7317], ["O", 0.9045, 0.2941, 0.0447], ["O", 0.237, 0.6442, 0.0094], ["O", 0.1775, 0.9444, 0.5601], ["O", 0.9759, 0.966, 0.164], ["O", 0.4758, 0.4404, 0.276], ["O", 0.9339, 0.9732, 0.6673], ["In", 0.4565, 0.9889, 0.0004], ["In", 0.6671, 0.4666, 0.9173], ["In", 0.5933, 0.7391, 0.9579], ["O", 0.1624, 0.168, 0.6356], ["O", 0.3296, 0.3655, 0.0944], ["O", 0.7046, 0.6153, 0.032], ["O", 0.9101, 0.2095, 0.5537], ["In", 0.52, 0.2244, 0.8105], ["O", 0.6561, 0.3847, 0.0951], ["O", 0.8739, 0.3076, 0.2992], ["O", 0.937, 0.337, 0.7645], ["In", 0.8351, 0.426, 0.1645], ["In", 0.7883, 0.9481, 0.7861], ["O", 0.688, 0.3042, 0.846], ["O", 0.458, 0.8355, 0.8943], ["In", 0.7146, 0.4982, 0.4665], ["O", 0.1221, 0.661, 0.5634], ["Er", 0.2539, 0.1968, 0.9889], ["O", 0.7246, 0.056, 0.4508], ["O", 0.1458, 0.8569, 0.7868], ["Er", 0.7629, 0.1729, 0.9632], ["O", 0.1302, 0.1294, 0.1069], ["O", 0.2945, 0.7554, 0.353], ["In", 0.2598, 0.5504, 0.6094], ["O", 0.1215, 0.4191, 0.614], ["O", 0.2533, 0.0079, 0.3512], ["O", 0.0179, 0.7073, 0.2894], ["O", 0.6326, 0.884, 0.0746], ["O", 0.051, 0.5738, 0.8388], ["O", 0.5182, 0.702, 0.2728], ["Er", 0.9776, 0.166, 0.1958], ["O", 0.4657, 0.6175, 0.0534], ["O", 0.8623, 0.0099, 0.9508], ["O", 0.6831, 0.4689, 0.6591], ["O", 0.6482, 0.8929, 0.669], ["O", 0.7531, 0.5476, 0.2818], ["In", 0.594, 0.5614, 0.1796], ["In", 0.4972, 0.302, 0.1483], ["In", 0.4015, 0.0759, 0.2745], ["In", 0.184, 0.7008, 0.8498], ["O", 0.7279, 0.6779, 0.5035], ["O", 0.5293, 0.5094, 0.4997], ["Er", 0.7407, 0.6656, 0.692], ["In", 0.3294, 0.8857, 0.4857], ["O", 0.4115, 0.9649, 0.6455], ["Er", 0.0876, 0.9075, 0.2987], ["O", 0.7795, 0.116, 0.1665], ["Er", 0.3366, 0.741, 0.158], ["O", 0.7578, 0.8514, 0.2733], ["O", 0.9563, 0.8585, 0.4501], ["O", 0.8131, 0.5371, 0.8285], ["Er", 0.7568, 0.2899, 0.6611], ["In", 0.0807, 0.6642, 0.1168], ["O", 0.4889, 0.4178, 0.869], ["In", 0.8929, 0.0247, 0.492], ["O", 0.6761, 0.3186, 0.4596], ["O", 0.2832, 0.0025, 0.944], ["In", 0.4356, 0.6322, 0.4162], ["O", 0.7548, 0.7835, 0.8594], ["O", 0.5478, 0.1963, 0.2922], ["O", 0.1077, 0.1081, 0.8621], ["O", 0.5647, 0.6549, 0.7739], ["In", 0.49, 0.3286, 0.4498], ["O", 0.7944, 0.1305, 0.7666], ["O", 0.2863, 0.5182, 0.4289], ["O", 0.9491, 0.5364, 0.0659], ["In", 0.9852, 0.532, 0.6709], ["In", 0.8053, 0.9365, 0.1121], ["Er", 0.0945, 0.9597, 0.9998], ["O", 0.0087, 0.7765, 0.9916], ["O", 0.0203, 0.0838, 0.3684], ["O", 0.1985, 0.5617, 0.219], ["In", 0.4822, 0.8088, 0.7155], ["O", 0.4929, 0.9595, 0.4066], ["O", 0.1175, 0.3049, 0.3359], ["O", 0.4273, 0.9154, 0.1724], ["In", 0.5054, 0.498, 0.6944]]}, "run_times": ["r²SCAN and HSE06 on the channel's crystal in our DFT code (4 atoms): 11 s on 16 vCPUs (Intel Xeon).", "melt, quench and vibrations of the glass with PET-MAD, 6 runs (110 atoms): 1,863 to 2,086 s each on 4 vCPUs (AMD EPYC).", "r²SCAN relaxation of the glass in our DFT code, 6 runs (110 atoms): 272 to 1,212 s each on 16 vCPUs (Intel Xeon).", "levels of the glass in our DFT code, once with HSE06 and twice with dielectric-dependent PBE0, 6 runs (110 atoms): 610 to 817 s each on 16 vCPUs (Intel Xeon).", "melt and quench of the insulator on the channel with PET-MAD, 10 runs (292 atoms): 490 to 2,083 s each on 16 vCPUs (AMD EPYC, Intel Xeon).", "r²SCAN relaxation of the stack in our DFT code, 10 runs (382 atoms): 544 to 1,823 s each on 16 vCPUs (Intel Xeon)."]}